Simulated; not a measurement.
{"material": "amorphous Si₂N₂O", "defect": "O vacancy", "method": "These results are calculated by density functional theory, in the hybrid HSE06 unless a key names another functional. The film is modelled by 6 periodic cells, with no surface, which were chosen from 32 for a low energy, a wide gap and few dangling bonds. First the learned potential PET-MAD-S 1.6 quenched 1 from the melt at about 60 K/ps, with springs to keep hot anions from pairing; learned NEP potentials quenched 5 from the melt at about 4 K/ps and a chosen density, with springs against gas molecules, and the learned PET-MAD-S 1.6 annealed those. r²SCAN then aged each by keeping whichever of over 100 local disturbances lowered it, and r²SCAN+rVV10 relaxed it to zero stress. Plain r²SCAN then relaxed its atoms once more. Each site is a random O atom of a cell. The film only relaxes about the defect, and isn't melted or annealed with it. The search can move the defect by a bond or more, and to another place at each charge. Our plane-wave PAW DFT code relaxed each charge at fixed volume and spin, first in r²SCAN (500 eV) from distorted starts and from the neighbouring charges' structures, and then in HSE06 (450 eV) from the best of those, at the k-point (¼, ¼, ¼), with Γ too for the band edges. Spin–orbit coupling and zero-point motion are left out. Charged cells have Kumagai and Oba's correction, and vertical levels that of Gake et al., both in our own code, with the film's dielectric constants from perturbation theory in r²SCAN, at Γ in one to three of its cells.", "known_error": "In our tests, mostly on vacancies, H and main-group guests in oxides and nitrides, a site's thermodynamic level in HSE06 moved by 0.05 eV in VASP at the same structures (root mean square), by 0.2 in a cell four times as large, and by 0.2 with 60% more starts, which moved a mean of six sites by 0.1. Most hardly moved, and a few by 1 eV or more. Those starts moved HSE06's vertical levels by 0.4 eV, and formation energies in both HSE06 and r²SCAN by 0.2, apart from two sites in Si₃N₄. Where we compared them, HSE06's gaps of such cells lay from about 1.5 eV under measured ones (SiO₂ and AlN) to about 1 over (Nb₂O₅), so whether a level near an edge is in a real film's gap isn't settled.", "check_against_measurements": "We found no measured level of an identified defect in an amorphous nitride. In HSE06, eleven vertical levels in amorphous oxides were 0.9 eV from measured absorption, photoemission and detrapping energies (root mean square), which misses our bar of 0.6, though an absorption also has the attraction that these leave out. The error in a change was 1.2 eV, against 2.1 for predicting none. HSE06's thermodynamic levels in two silicate glasses failed against redox potentials in melts: under 80% of pairs were in order, and changes were worse than predicting none. A melt compensates each charge and these cells don't, and the errors follow the defect's charge, by about 1 eV for each unit.", "definitions": "A level is the Fermi level at which two relaxed charges are equal in energy, whatever barrier lies between them. A vertical level keeps the atoms of its first charge, and has no attraction between electron and hole. Each method's edges are its own highest filled and lowest empty levels of the same cell with nothing added. They can be tail states, and they and the film's own traps can lie on the miscoordinated atoms that a fast quench leaves. U is the level at which a charge gains an electron less that at which it loses one. It is given only at sites where every carrier is on or beside the defect, so its mean needn't be the difference of the mean levels. A carrier counts as spread if under about half of it lies in a sphere of 15 atoms' volume. So small a cell can't hold a shallow, hydrogen-like state. A state with no unpaired electron is spin-restricted. Each method has its own state of each charge, which is the lowest that it found, except that one with a spread carrier has to be 0.7 eV lower to count, and one with a carrier trapped elsewhere 0.5 eV. Charges that weren't tried can be lower, as the film itself can trap further carriers. A bond is any contact within 0.45 Å of the covalent radii's sum that no third atom bridges at over 80°. Formation energies have the Fermi level at the method's own valence edge, and exchange atoms with O₂ molecules. They leave out what the glass itself gained, where undoing the defect shows a gain. That as first relaxed is of the vacancy where it was made, with no search. An atom's spin or share is that in its Voronoi cell.", "charges_tried": ["+2", "+1", "0", "−1", "−2"], "site": "8 of 12", "place_angstrom": [8.21, 1.54, 2.19], "bonds_of_the_O_that_was_there_in_r2scan": "Si at 1.61, Si at 1.62 Å", "the_host_cells_atoms_by_number_of_bonds_in_r2scan": {"N": {"3": 44}, "O": {"2": 21, "3": 1}, "Si": {"4": 43, "5": 1}}, "structure_before_relaxing_made_from_the_r2scan_host": {"lattice_angstrom": [[11.263, -0.016, 0.034], [-0.017, 10.903, 0.056], [0.034, 0.056, 10.665]], "positions_angstrom": {"N1": [6.02, 0.72, 3.54], "N2": [8.65, 7.94, 7.77], "N3": [4.71, 7.51, 4.01], "N4": [7.74, 3.04, 8.18], "N5": [6.32, 3.41, 5.76], "N6": [2.37, 7.29, 5.45], "N7": [6.5, 10.7, 0.97], "N8": [9.62, 5.68, 1.91], "N9": [10.69, 3.6, 8.2], "N10": [6.73, 6.62, 5.93], "N11": [1.25, 10.53, 1.09], "N12": [2.36, 8.03, 0.31], "N13": [1.79, 3.39, 8.07], "N14": [4.74, 6.95, 9.86], "N15": [2.64, 7.97, 8.29], "N16": [6.69, 5.69, 8.48], "N17": [4.61, 8.49, 6.54], "N18": [7.08, 6.24, 0.83], "N19": [3.99, 10.61, 2.2], "N20": [11.16, 1.14, 9.6], "N21": [6.16, 3.87, 10.51], "N22": [10.05, 3.63, 3.53], "N23": [0.13, 8.1, 6.72], "N24": [7.45, 0.67, 6.04], "N25": [9.88, 1.01, 4.5], "N26": [3.45, 3.3, 0.99], "N27": [0.91, 2.76, 0.24], "N28": [10.05, 10.53, 7.37], "N29": [9.3, 9.41, 5.38], "N30": [0.41, 9.38, 9.29], "N31": [7.08, 8.58, 10.02], "N32": [9.05, 10.04, 9.87], "N33": [0.37, 3.45, 5.36], "N34": [3.88, 5.75, 7.33], "N35": [4.93, 4.99, 4.56], "N36": [2.87, 6.47, 2.73], "N37": [0.07, 6.18, 4.13], "N38": [4.34, 9.75, 10.13], "N39": [4.14, 2.52, 3.79], "N40": [4.3, 4.11, 8.98], "N41": [4.5, 10.82, 5.25], "N42": [9.05, 2.83, 6.14], "N43": [6.81, 9.15, 4.66], "N44": [0.33, 7.7, 1.61], "O45": [0.87, 5.58, 6.73], "O46": [2.13, 9.99, 6.81], "O47": [8.67, 4.71, 10.08], "O48": [5.34, 8.25, 1.4], "O49": [2.15, 9.01, 3.32], "O50": [10.62, 1.09, 1.84], "O51": [9.45, 7.24, 10.31], "O52": [1.65, 5.37, 0.57], "O53": [4.24, 11.06, 7.78], "O54": [6.55, 0.19, 8.98], "O55": [9.15, 7.69, 3.39], "O56": [7.66, 3.94, 2.01], "O57": [3.64, 3.22, 6.32], "O58": [5.13, 4.85, 2.14], "O59": [8.9, 5.35, 7.1], "O60": [8.79, 10.11, 2.89], "O61": [2.38, 0.68, 3.57], "O62": [4.5, 1.57, 9.88], "O63": [5.68, 2.27, 1.63], "O64": [7.86, 5.13, 4.17], "O65": [1.39, 3.97, 2.74], "Si66": [9.17, 3.78, 7.54], "Si67": [4.98, 9.83, 1.1], "Si68": [5.76, 7.96, 5.31], "Si69": [3.78, 10.08, 6.59], "Si70": [7.27, 4.25, 9.29], "Si71": [7.35, 10.28, 10.2], "Si72": [10.47, 6.95, 2.75], "Si73": [2.31, 10.43, 2.49], "Si74": [4.16, 0.69, 3.67], "Si75": [7.44, 2.35, 6.53], "Si76": [3.55, 8.22, 9.74], "Si77": [7.74, 6.49, 7.34], "Si78": [1.84, 6.79, 1.35], "Si79": [8.65, 8.37, 9.45], "Si80": [8.77, 5.95, 0.44], "Si81": [2.97, 7.76, 3.92], "Si82": [6.52, 4.7, 1.21], "Si83": [4.6, 3.12, 10.29], "Si84": [6.26, 10.78, 5.0], "Si85": [4.7, 3.4, 5.12], "Si86": [1.82, 3.86, 1.15], "Si87": [3.39, 7.29, 6.86], "Si88": [8.44, 8.99, 4.02], "Si89": [8.8, 4.58, 2.96], "Si90": [10.44, 10.63, 9.03], "Si91": [3.3, 4.08, 7.65], "Si92": [0.54, 2.77, 9.19], "Si93": [6.69, 1.04, 2.08], "Si94": [9.17, 0.13, 5.87], "Si95": [4.92, 0.19, 9.16], "Si96": [4.42, 5.98, 3.3], "Si97": [4.96, 5.7, 8.7], "Si98": [6.57, 5.06, 5.15], "Si99": [0.39, 1.11, 0.57], "Si100": [9.43, 0.71, 2.86], "Si101": [6.05, 7.44, 0.16], "Si102": [0.29, 4.42, 3.88], "Si103": [0.62, 4.0, 6.96], "Si104": [0.92, 8.96, 0.34], "Si105": [0.73, 6.83, 5.68], "Si106": [1.29, 8.92, 7.8], "Si107": [9.85, 8.82, 6.84], "Si108": [4.48, 3.11, 2.29], "Si109": [10.15, 2.64, 4.91]}}, "gap_in_hse06_ev": 4.63, "gap_in_r2scan_ev": 3.67, "levels": [{"charges": "+2/+1", "above_valence_edge_in_hse06_ev": 1.62, "below_conduction_edge_in_hse06_ev": 3.0, "above_valence_edge_in_r2scan_ev": 0.88}, {"charges": "+1/0", "above_valence_edge_in_hse06_ev": 0.72, "below_conduction_edge_in_hse06_ev": 3.91, "above_valence_edge_in_r2scan_ev": 0.15}, {"charges": "0/−1", "above_valence_edge_in_hse06_ev": 3.21, "below_conduction_edge_in_hse06_ev": 1.42, "above_valence_edge_in_r2scan_ev": 2.49, "notes_on_hse06": ["Here a carrier lies mainly on the film's atoms beyond the defect's first neighbours at charge −1, in a trap that the film has anyway or that the defect made, or the defect has moved."]}, {"charges": "−1/−2", "above_valence_edge_in_hse06_ev": 3.44, "below_conduction_edge_in_hse06_ev": 1.19, "above_valence_edge_in_r2scan_ev": 2.9, "notes_on_hse06": ["Here a carrier lies mainly on the film's atoms beyond the defect's first neighbours at charge −1 and −2, in a trap that the film has anyway or that the defect made, or the defect has moved."]}, {"charges": "+2/0", "above_valence_edge_in_hse06_ev": 1.17, "below_conduction_edge_in_hse06_ev": 3.45, "above_valence_edge_in_r2scan_ev": 0.52}], "vertical_levels": [{"from_charge": "+2", "to_charge": "+1", "above_valence_edge_in_hse06_ev": 3.42, "below_conduction_edge_in_hse06_ev": 1.2}, {"from_charge": "+1", "to_charge": "+2", "above_valence_edge_in_hse06_ev": -0.13, "below_conduction_edge_in_hse06_ev": 4.76, "notes_on_hse06": ["Here it lies within the valence band."]}, {"from_charge": "+1", "to_charge": "0", "above_valence_edge_in_hse06_ev": 3.82, "below_conduction_edge_in_hse06_ev": 0.81}, {"from_charge": "0", "to_charge": "+1", "above_valence_edge_in_hse06_ev": -0.38, "below_conduction_edge_in_hse06_ev": 5.01, "notes_on_hse06": ["Here it lies within the valence band."]}], "u_by_charge_in_hse06_ev": {"+1": -0.9}, "neutral_formation_energy_as_first_relaxed_in_hse06_ev": 5.14, "neutral_formation_energy_as_first_relaxed_in_r2scan_ev": 5.29, "states_in_hse06": [{"charge": "+2", "unpaired_electrons": 0, "lowest_of_the_charges_tried_at_fermi_levels": "below 1.17 eV", "formation_energy_in_hse06_ev": 2.79, "formation_energy_in_r2scan_ev": 4.26, "correction_included_in_hse06_ev": 0.71, "O_atoms_that_moved_over_1.2_angstrom_and_may_have_moved_the_defect": 1, "unpaired_electrons_tried_in_either_method": [0], "starts": {"HSE06": 1, "r²SCAN": 13}, "largest_force_ev_per_angstrom": 0.007, "relaxed_positions_of_atoms_that_moved_over_0.15_angstrom": {"N1": [7.02, 0.8, 3.58], "N19": [3.94, 10.75, 2.25], "N20": [11.28, 1.13, 9.45], "N41": [4.63, 10.93, 5.12], "O50": [8.53, 1.39, 1.78], "O60": [8.88, 9.97, 2.89], "O61": [2.18, 0.61, 3.64], "Si74": [3.83, 0.75, 3.75], "Si84": [6.4, 10.83, 4.96], "Si93": [6.88, 1.11, 1.91], "Si99": [0.75, 1.06, 0.24], "Si100": [8.75, 0.63, 3.22]}}, {"charge": "+1", "unpaired_electrons": 1, "carriers": "on or beside the defect", "formation_energy_in_hse06_ev": 4.41, "formation_energy_in_r2scan_ev": 5.14, "correction_included_in_hse06_ev": 0.16, "O_atoms_that_moved_over_1.2_angstrom_and_may_have_moved_the_defect": 1, "atoms_with_most_spin": [{"atom": "Si99", "spin": 0.63, "from_where_the_vacancy_was_made_angstrom": 3.8, "bonds": "N at 1.75, N at 1.78, N at 1.83 Å"}, {"atom": "N11", "spin": 0.11, "from_where_the_vacancy_was_made_angstrom": 4.8, "bonds": "Si at 1.74, Si at 1.79, Si at 1.83 Å"}], "unpaired_electrons_tried_in_either_method": [1], "starts": {"HSE06": 1, "r²SCAN": 18}, "largest_force_ev_per_angstrom": 0.02, "relaxed_positions_of_atoms_that_moved_over_0.15_angstrom": {"N1": [7.02, 0.8, 3.58], "N41": [4.62, 10.92, 5.12], "O50": [8.49, 1.4, 1.77], "O60": [8.87, 9.98, 2.89], "O61": [2.18, 0.61, 3.62], "Si74": [3.82, 0.74, 3.73], "Si84": [6.4, 10.83, 4.96], "Si93": [6.86, 1.1, 1.92], "Si100": [8.75, 0.64, 3.21]}}, {"charge": "0", "unpaired_electrons": 0, "carriers": "on or beside the defect", "lowest_of_the_charges_tried_at_fermi_levels": "above 1.17 eV and below 3.21 eV", "formation_energy_in_hse06_ev": 5.14, "formation_energy_in_r2scan_ev": 5.29, "shortest_new_or_shortened_unbridged_contacts_between_the_films_cations": ["Si93–Si100 at 2.41 Å"], "unpaired_electrons_tried_in_either_method": [0, 2], "starts": {"HSE06": 1, "r²SCAN": 30}, "largest_force_ev_per_angstrom": 0.036, "relaxed_positions_of_atoms_that_moved_over_0.15_angstrom": {"O50": [10.27, 1.15, 1.66], "Si93": [6.85, 1.05, 2.14], "Si100": [9.15, 0.78, 2.78]}}, {"charge": "−1", "unpaired_electrons": 1, "carriers": "some trapped elsewhere in the film", "lowest_of_the_charges_tried_at_fermi_levels": "above 3.21 eV and below 3.44 eV", "formation_energy_in_hse06_ev": 8.35, "formation_energy_in_r2scan_ev": 7.79, "correction_included_in_hse06_ev": 0.29, "O_atoms_that_moved_over_1.2_angstrom_and_may_have_moved_the_defect": 1, "shortest_new_or_shortened_unbridged_contacts_between_the_films_cations": ["Si93–Si108 at 2.40 Å"], "atoms_with_most_spin": [{"atom": "Si104", "spin": 0.64, "from_where_the_vacancy_was_made_angstrom": 5.5, "bonds": "N at 1.75, N at 1.77, N at 1.78 Å"}], "other_minima": [{"uncorrected_energy_over_this_in_hse06_ev": 0.88, "unpaired_electrons": 1}, {"uncorrected_energy_over_this_in_hse06_ev": 1.61, "unpaired_electrons": 1, "carriers": "on or beside the defect"}], "unpaired_electrons_tried_in_either_method": [1], "starts": {"HSE06": 4, "r²SCAN": 20}, "largest_force_ev_per_angstrom": 0.049, "relaxed_positions_of_atoms_that_moved_over_0.15_angstrom": {"N1": [6.07, 0.58, 3.47], "N7": [6.39, 10.84, 0.78], "N8": [9.5, 5.79, 1.97], "N11": [1.25, 10.51, 1.29], "N12": [2.22, 7.97, 0.33], "N13": [1.85, 3.23, 8.03], "N14": [4.66, 7.07, 9.8], "N15": [2.5, 8.12, 8.2], "N19": [3.99, 10.8, 2.16], "N20": [11.3, 1.0, 9.6], "N23": [0.12, 7.8, 6.4], "N25": [9.7, 1.08, 4.44], "N26": [3.62, 3.18, 1.04], "N27": [1.02, 2.65, 0.24], "N28": [9.83, 11.81, 7.36], "N29": [9.4, 9.58, 5.69], "N30": [-0.25, 9.48, 8.1], "N32": [8.93, 10.2, 9.61], "N33": [0.31, 3.28, 5.3], "N35": [5.04, 4.96, 4.37], "N37": [0.14, 5.93, 4.09], "N38": [4.16, 9.81, 10.13], "N42": [8.89, 3.12, 6.01], "N43": [6.94, 9.13, 4.83], "N44": [0.4, 7.58, 1.89], "O45": [1.08, 5.33, 6.62], "O46": [2.11, 9.87, 6.38], "O49": [2.32, 9.02, 3.33], "O51": [9.46, 7.39, 10.37], "O52": [1.76, 5.26, 0.67], "O53": [3.88, 11.01, 7.79], "O54": [6.33, 0.13, 8.77], "O55": [9.39, 7.72, 3.77], "O56": [7.47, 4.04, 2.12], "O57": [3.57, 3.37, 6.2], "O58": [5.06, 5.32, 1.84], "O59": [8.94, 5.37, 7.3], "O61": [2.47, 0.61, 3.78], "O63": [8.15, 1.52, 2.06], "O65": [1.46, 3.75, 2.76], "Si71": [7.24, 10.36, 10.0], "Si72": [10.49, 6.85, 2.93], "Si76": [3.37, 8.27, 9.72], "Si82": [6.43, 4.83, 1.19], "Si86": [1.94, 3.72, 1.2], "Si88": [8.61, 9.05, 4.29], "Si90": [10.25, 10.94, 8.67], "Si94": [9.13, 0.34, 5.96], "Si95": [4.72, 0.19, 9.08], "Si102": [0.31, 4.21, 3.82], "Si103": [0.66, 3.79, 6.91], "Si104": [0.79, 8.88, 0.76], "Si105": [0.85, 6.55, 5.56], "Si106": [1.17, 8.89, 7.34], "Si107": [9.99, 8.6, 6.96], "Si108": [4.67, 2.49, 2.15], "Si109": [10.01, 2.67, 4.88]}}, {"charge": "−2", "unpaired_electrons": 0, "carriers": "some trapped elsewhere in the film", "lowest_of_the_charges_tried_at_fermi_levels": "above 3.44 eV", "formation_energy_in_hse06_ev": 11.78, "formation_energy_in_r2scan_ev": 10.69, "correction_included_in_hse06_ev": 1.12, "O_atoms_that_moved_over_1.2_angstrom_and_may_have_moved_the_defect": 1, "shortest_new_or_shortened_unbridged_contacts_between_the_films_cations": ["Si93–Si108 at 2.34 Å"], "trapped_pairs": [{"what": "a pair of electrons", "mainly_on": [{"atom": "Si104", "share": 0.54, "from_where_the_vacancy_was_made_angstrom": 5.3, "bonds": "N at 1.85, N at 1.88, N at 1.96 Å"}]}], "unpaired_electrons_tried_in_either_method": [0], "starts": {"HSE06": 1, "r²SCAN": 32}, "largest_force_ev_per_angstrom": 0.034, "relaxed_positions_of_atoms_that_moved_over_0.15_angstrom": {"N1": [6.07, 0.48, 3.48], "N7": [6.42, 10.86, 0.76], "N8": [9.49, 5.79, 1.98], "N11": [1.3, 10.61, 1.32], "N12": [2.21, 8.01, 0.35], "N13": [1.86, 3.23, 8.02], "N14": [4.65, 7.1, 9.82], "N15": [2.5, 8.13, 8.2], "N19": [3.99, 11.08, 2.08], "N20": [11.31, 1.02, 9.59], "N23": [0.13, 7.78, 6.41], "N25": [9.73, 1.08, 4.44], "N26": [3.59, 3.15, 1.04], "N28": [9.86, 11.82, 7.36], "N29": [9.43, 9.58, 5.68], "N30": [-0.26, 9.49, 8.05], "N32": [8.91, 10.2, 9.57], "N33": [0.32, 3.28, 5.3], "N35": [5.06, 4.94, 4.35], "N37": [0.14, 5.92, 4.1], "N38": [4.15, 9.84, 10.14], "N39": [4.25, 2.38, 3.73], "N41": [4.67, 10.79, 5.39], "N42": [8.9, 3.13, 6.01], "N43": [6.96, 9.1, 4.87], "N44": [0.42, 7.6, 1.93], "O45": [1.12, 5.33, 6.6], "O46": [2.12, 9.86, 6.37], "O48": [5.29, 8.46, 1.37], "O49": [2.55, 9.07, 3.22], "O50": [10.47, 1.05, 1.72], "O52": [1.78, 5.29, 0.7], "O53": [3.83, 11.01, 7.81], "O54": [6.31, 0.12, 8.75], "O55": [9.38, 7.7, 3.78], "O56": [7.45, 4.05, 2.14], "O57": [3.6, 3.37, 6.18], "O58": [5.02, 5.34, 1.82], "O59": [8.94, 5.37, 7.32], "O61": [2.52, 0.54, 3.88], "O63": [8.12, 1.54, 2.14], "O65": [1.45, 3.74, 2.76], "Si67": [4.92, 10.01, 1.0], "Si71": [7.23, 10.37, 9.98], "Si72": [10.5, 6.85, 2.92], "Si73": [2.37, 10.56, 2.59], "Si74": [4.25, 0.63, 3.89], "Si76": [3.33, 8.28, 9.76], "Si82": [6.4, 4.83, 1.21], "Si86": [1.94, 3.75, 1.19], "Si88": [8.62, 9.04, 4.29], "Si90": [10.27, 10.94, 8.67], "Si94": [9.17, 0.34, 5.96], "Si95": [4.71, 0.2, 9.08], "Si102": [0.31, 4.22, 3.81], "Si103": [0.67, 3.79, 6.9], "Si104": [0.62, 8.92, 0.61], "Si105": [0.86, 6.55, 5.55], "Si106": [1.17, 8.89, 7.34], "Si107": [10.0, 8.6, 6.95], "Si108": [4.52, 2.16, 2.06]}}]}